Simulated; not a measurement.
{"formula": "Tm2MgSe4", "space_group": "Fd-3m", "property": "lattice thermal conductivity", "of": {"temperature_K": 300}, "method": {"name": "the phonons' Boltzmann equation with three-phonon, four-phonon and isotope scattering, and wave-like tunnelling between branches, on forces from r²SCAN+rVV10", "program": "Our DFT code, phono3py 4.13 and FourPhonon 1.3, with our own scripts for the force constants", "known_error": "In our test of r²SCAN near 300 K on 44 crystals that are bonded in three dimensions, it lay typically 13% above single crystals' measured values and 50% above polycrystals', and one in ten was off by a factor of 2."}, "notes": ["The crystal is taken as perfectly ordered, and any mixing of its elements on one kind of site, as in a solid solution, would usually lower the conductivity, and greatly if their masses differ widely.", "The conductivity is a mean over directions, for the perfect lattice as it is at 0 K, whether or not that survives to this temperature.", "The force constants were fitted to the forces in 44 randomly displaced supercells, with Born charges found by perturbation theory in our DFT code with r²SCAN.", "The strongest bonds set the cubic forces' share, which says little of a loosely held atom.", "The carriers' medians are weighted by the heat that each mode carries, and that of the free path needn't be the product of the other two. These medians follow whichever modes still carry the heat, so more scattering can raise them.", "Branches are counted from the lowest at each wavevector.", "The phonons' mesh has 729 wavevectors, and a listed mode's share of the heat is that of all its equivalent wavevectors together. The modes nearest Γ also stand for the longer waves that the mesh misses, so their shares, and those of the lowest frequencies, depend on the mesh.", "Tunnelling between branches is in the conductivity, and is left out of the shares of the heat and of the medians.", "The 4f levels of Tm, which scatter phonons and hold heat in a real crystal, are left out.", "Wavevectors q are in the reciprocal axes of the conventional cell.", "Our tests of these vibrations against measurement had no crystal with a partly filled 4f shell in the core.", "The remaining notes are on the crystal's structure and ground state.", "Tm is calculated as trivalent, with its 4f electrons held in the core, so their moment and levels are left out. Its PAW file is pslibrary's, regenerated with an added f projector that was set by agreement with VASP.", "Tm's empty 4f level may really lie below the conduction band, and narrow the gap.", "The gap in r²SCAN+rVV10 is typically 20 to 30% too narrow, by our tests."], "caution": "The crystal's structure or ground state is in some doubt; see the notes after the results.", "values": {"conductivity_W_per_m_K": 5.5, "isotopically_pure_conductivity_W_per_m_K": 5.5, "conductivity_in_100_nm_grains_W_per_m_K": 2.6, "frequency_below_which_heat_is_carried_in_100_nm_grains_cm-1": {"50%": 44, "90%": 118}, "percent_of_heat_by_the_lowest_three_branches_in_100_nm_grains": 54, "lattice_thermal_diffusivity_mm2_per_s": 3.7, "isochoric_heat_capacity_MJ_per_m3_K": 1.47, "heat_carriers": {"median_free_path_nm": 140, "median_speed_km_per_s": 1.8, "median_lifetime_ps": 45, "percent_of_heat_capacity_that_carries_half_the_heat": 0.7}, "frequency_below_which_heat_is_carried_cm-1": {"50%": 30, "90%": 75}, "percent_of_heat_by_frequency_cm-1": {"0 to 20": 20, "20 to 40": 47, "40 to 60": 15, "60 to 80": 8, "80 to 100": 2, "100 to 120": 2, "over 120": 5}, "percent_of_heat_by_branch": {"1": 21, "2": 29, "3": 22, "4": 3, "5": 1, "6": 8, "7 to 42": 16}, "modes_that_carry_the_most_heat": [{"branch": 3, "at": "q = (1/9, 1/9, 1/9)", "equivalent_wavevectors": 8, "frequency_cm-1": 23, "speed_km_per_s": 4.0, "lifetime_ps": 160, "percent_of_heat": 10.6}, {"branch": 3, "at": "q = (2/9, 0, 0)", "equivalent_wavevectors": 6, "frequency_cm-1": 23, "speed_km_per_s": 3.5, "lifetime_ps": 120, "percent_of_heat": 4.4}, {"branch": 1, "at": "q = (1/9, 1/9, 1/9)", "equivalent_wavevectors": 8, "frequency_cm-1": 10, "speed_km_per_s": 1.7, "lifetime_ps": 320, "percent_of_heat": 3.9}, {"branch": 2, "at": "q = (1/9, 1/9, 1/9)", "equivalent_wavevectors": 8, "frequency_cm-1": 10, "speed_km_per_s": 1.7, "lifetime_ps": 320, "percent_of_heat": 3.9}, {"branch": 1, "at": "q = (2/9, 0, 0)", "equivalent_wavevectors": 6, "frequency_cm-1": 14, "speed_km_per_s": 2.1, "lifetime_ps": 260, "percent_of_heat": 3.3}, {"branch": 2, "at": "q = (2/9, 0, 0)", "equivalent_wavevectors": 6, "frequency_cm-1": 14, "speed_km_per_s": 2.1, "lifetime_ps": 260, "percent_of_heat": 3.3}, {"branch": 2, "at": "q = (2/9, 2/9, 0)", "equivalent_wavevectors": 12, "frequency_cm-1": 20, "speed_km_per_s": 2.1, "lifetime_ps": 140, "percent_of_heat": 3.0}, {"branch": 1, "at": "q = (1/3, 1/9, 1/9)", "equivalent_wavevectors": 24, "frequency_cm-1": 20, "speed_km_per_s": 2.0, "lifetime_ps": 82, "percent_of_heat": 3.0}], "heat_capacity_weighted_anharmonic_linewidth_percent_of_frequency": 1.2, "cubic_forces_at_classical_thermal_displacements_percent_of_harmonic": 20, "four_phonon_percent_of_heat_carrying_phonons_scattering": 10, "tunnelling_percent_of_conductivity": 4}, "structure": {"origin_choice": 2, "cell": {"a": 11.449}, "sites": [["Tm", "16c", 0, 0, 0], ["Mg", "8b", 0.375, 0.375, 0.375], ["Se", "32e", 0.2449, 0.2449, 0.2449]], "relaxed_in": "r²SCAN+rVV10", "starting_structure": "a calculated one from the Materials Project"}, "ground_state": {"method": "r²SCAN+rVV10", "program": "our DFT code", "energy_above_hull_meV_per_atom": 1, "magnetic_order_without_4f_moments": "none"}, "notes_on_the_results": {"notes": ["The conductivity would be 13% higher without four-phonon scattering, and unchanged in the relaxation-time approximation.", "Our own correction for the longest sound waves, which phono3py's mesh samples poorly, gives 14% of the conductivity.", "The grains' walls are taken to scatter every phonon. The conductivity in grains includes 0.16 W/(m K) of tunnelling, which was calculated again with the walls' scattering added to the modes' widths.", "Tunnelling isn't calculated again for the mean values without four-phonon scattering and with one isotope of each element, but is held at 0.19 W/(m K).", "By the fitted force constants, the lowest optical mode at Γ is 43 cm⁻¹, with 68% of its kinetic energy on Tm and 32% on Se; and the lowest mode of the waves that double the cell, at L, is 32 cm⁻¹, moving the atoms mostly across the wavevector, with 56% of its kinetic energy on Tm and 43% on Se. Under 40 cm⁻¹ the fit can be off by tens of cm⁻¹, and can hide a weak instability. A mode can be low because its atoms are heavy, so these shares needn't show which atom is held most loosely.", "A separate calculation of its harmonic spectrum, by frozen waves, found no imaginary mode at its own wavevectors.", "The remaining notes are on the crystal's structure and ground state.", "Learned potentials relaxed some other structures of this formula and put them higher, and DFT didn't calculate them, so one may still be lower."]}, "run_times": {"this_property": ["Drawing of randomly displaced supercells: 1 s on 4 vCPUs (AMD EPYC).", "Our DFT code, r²SCAN+rVV10 single point, 48 runs: from 6 s (42 atoms, 4 k-points) to 73 s (70 atoms, 12 k-points) on 16 vCPUs, summing to 20 min.", "Our DFT code, r²SCAN DFPT permittivity and Born charges with their ground state (14 atoms, 4×4×4 k-mesh, 6×6×6 k-mesh for the field's response in a reduced basis): 3.2 min on 16 vCPUs (AMD EPYC).", "phono3py and FourPhonon, phonon Boltzmann transport with three-phonon scattering and randomly sampled four-phonon processes, after a fit of force constants to given forces (14 atoms, 729 three-phonon q-points): 1.9 min on 16 vCPUs (AMD EPYC).", "Together these used 6.6 vCPU-hours."]}}